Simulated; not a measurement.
{"formula": "Ca8MgAu2", "space_group": "C2/m", "property": "Mössbauer parameters", "of": {"nucleus": "197Au"}, "method": {"name": "r²SCAN", "program": "dft", "known_error": "Those of linear gold(I) were 11 to 38% too small, and those of square-planar gold(III) up to 1.9 mm/s off, most of all where the measured one is near zero."}, "notes": ["Spin–orbit coupling is left out, which can move the gradients at and beside Au. In our tests it moved some heavy elements' by next to nothing, and Bi's in Bi₂Se₃ by over half.", "The line was fitted to shifts from −1.47 to +2.45 mm/s, so one outside that range may be further off."], "structure": {"cell": {"a": 9.431, "b": 13.773, "c": 5.881, "beta": 103.98}, "sites": [["Ca", "4g", 0, 0.2482, 0], ["Ca", "4i", 0.382, 0, 0.2006], ["Ca", "8j", 0.1951, 0.1317, 0.584], ["Mg", "2a", 0, 0, 0], ["Au", "4h", 0, 0.3161, 0.5]], "relaxed_in": "r²SCAN", "starting_structure": "a calculated one from the Alexandria database"}, "values": {"sites": {"Au": {"isomer_shift_mm_per_s": null, "quadrupole_splitting_mm_per_s": -0.53, "Vzz_1e21_V_per_m2": -4.92, "asymmetry": 0.27, "Vzz_axis": "at 52° to its shortest bond (to Ca)"}}}, "ground_state": {"method": "r²SCAN", "program": "dft", "energy_above_hull_meV_per_atom": 42, "magnetic_order": "none"}, "notes_on_the_results": {"notes": ["The parameters are for atoms at rest. Velocities are for the γ ray of 77.3 keV. The splitting has the sign of eQVzz, for the ground level's tabulated quadrupole moment Q of +547 mb (Stone, IAEA, INDC(NDS)-0833, 2021).", "At Au the isomer shift comes out as +6.96 mm/s.", "By Löwdin's projections in the DFT code, Au's d orbitals hold 9.67 electrons, and dxy + dx²−y² − (dxz + dyz)/2 − dz² is +0.01, with z along the axis of Vzz. These counts move charge from anions to cations, so they compare only between sites with like neighbours, and to about 0.03 electron. A positive imbalance makes Vzz more positive, but uneven p orbitals, which aren't counted, often outweigh it.", "The isomer shift is against a source in Pt, from the density at the nucleus by a straight line that is fitted to the measured shifts of 12 sites. It misses those by nearly a fifth of their range, so the shift isn't given as a value."]}, "run_times": {"this_property": ["r²SCAN single point with electric field gradients (11 atoms, 588 k-points): 4.8 min on 4 vCPUs (Intel Xeon).", "r²SCAN single point with electric field gradients on a coarser k-mesh as a check (11 atoms, 288 k-points): 92 s on 4 vCPUs (Intel Xeon).", "r²SCAN single point (11 atoms, 288 k-points): 23 s on 16 vCPUs (AMD EPYC).", "Together these used 31 vCPU-minutes."]}}